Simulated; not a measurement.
{"formula": "Ag4OF2", "space_group": "C2/m", "property": "Bader charges", "method": {"name": "r²SCAN, with Bader's analysis of the density", "program": "our DFT code", "known_error": "In our tests on over 100 crystals, our DFT code's and VASP's mean charges of an element differed by 0.01 e in the median, and by about 0.3 e at most, in perchlorates, where our DFT code's match a calculation with all the electrons."}, "notes": ["Sites are numbered by element in the order of the structure's list, and are given only where an element's atoms differ by 0.05 e or more.", "A Bader charge is not an oxidation state: in a salt it's usually smaller, and in an alloy it also counts how the atoms share the space.", "Our own script averages the atoms' charges, and gives any maximum of the density on a bond between two like atoms of a non-metal or metalloid to those atoms.", "Electrons between the atoms, as in an electride, count as an atom's unless the density has a maximum there.", "The remaining notes are on the crystal's structure and ground state.", "Without a U, r²SCAN can turn an insulating oxide or halide with moments into a metal."], "caution": "The crystal's structure or ground state is in some doubt; see the notes after the results.", "structure": {"cell": {"a": 12.946, "b": 3.073, "c": 5.554, "beta": 115.11}, "sites": [["Ag", "4i", 0.1025, 0, 0.444], ["Ag", "4i", 0.3923, 0, 0.1025], ["O", "2a", 0, 0, 0], ["F", "4i", 0.2525, 0, 0.2594]], "relaxed_in": "r²SCAN", "starting_structure": "a calculated one from the Alexandria database"}, "values": {"mean_charges_e": {"Ag": 0.61, "O": -0.95, "F": -0.74}, "charges_of_unlike_sites_e": {"Ag1": 0.56, "Ag2": 0.65}, "mean_basin_volumes_Å3": {"Ag": 16.5, "O": 10.3, "F": 11.8}}, "ground_state": {"method": "r²SCAN", "program": "our DFT code", "energy_above_hull_meV_per_atom": 52, "magnetic_order": "antiferromagnetic"}, "notes_on_the_results": {"notes": ["The remaining notes are on the crystal's structure and ground state.", "DFT often gives a metal weak moments that the real one lacks, so this one's may not be real."]}, "run_times": {"this_property": ["Our DFT code, r²SCAN single point with Bader charges (14 atoms, 512 k-points, spin-polarised): 47 s on 16 vCPUs (AMD EPYC)."]}}